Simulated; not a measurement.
{"formula": "Cs6H2ClF3", "space_group": "C2/m", "property": "electric field gradients and quadrupole couplings", "method": {"name": "r²SCAN+rVV10", "program": "dft", "known_error": "In our tests on 74 crystals, 83 quadrupole couplings of various elements lay typically 10% from the measured ones, and within 25% four times in five, though small ones can be far off."}, "notes": ["The gradients are for atoms at rest. Vzz is the tensor's principal value of largest size. A coupling is the size of eQVzz/h, for the isotope's tabulated quadrupole moment Q (Stone, IAEA, INDC(NDS)-0833, 2021). A site's number counts its element's sites in the structure's order.", "Our tests had no ²H.", "The remaining notes are on the crystal's structure and ground state.", "The gap in r²SCAN+rVV10 is typically 20 to 30% too narrow, by our tests."], "caution": "Some of these results are doubtful; see the notes after them.", "structure": {"cell": {"a": 19.31, "b": 4.375, "c": 8.909, "beta": 104.35}, "sites": [["Cs", "4i", 0.1635, 0, 0.5909], ["Cs", "4i", 0.1772, 0, 0.0783], ["Cs", "4i", 0.4958, 0, 0.2785], ["H", "4i", 0.3317, 0, 0.6648], ["Cl", "2a", 0, 0, 0], ["F", "2c", 0, 0, 0.5], ["F", "4i", 0.3348, 0, 0.1711]], "relaxed_in": "r²SCAN+rVV10", "starting_structure": "a calculated one from the Alexandria database"}, "values": {"sites": {"Cs1": {"Vzz_1e21_V_per_m2": -1.44, "asymmetry": 0.4, "isotope": "133Cs", "quadrupole_coupling_size_MHz": 0.12, "highest_NQR_line_MHz": 0.025}, "Cs2": {"Vzz_1e21_V_per_m2": -4.14, "asymmetry": 0.33, "isotope": "133Cs", "quadrupole_coupling_size_MHz": 0.344, "highest_NQR_line_MHz": 0.073}, "Cs3": {"Vzz_1e21_V_per_m2": 3.33, "asymmetry": 0.09, "isotope": "133Cs", "quadrupole_coupling_size_MHz": 0.276, "highest_NQR_line_MHz": 0.059}, "H": {"Vzz_1e21_V_per_m2": 0.02, "asymmetry": 0.36, "isotope": "2H", "quadrupole_coupling_size_MHz": 0.0014, "highest_NQR_line_MHz": 0.0012}, "Cl": {"Vzz_1e21_V_per_m2": 0.28, "asymmetry": 0.98, "isotope": "35Cl", "quadrupole_coupling_size_MHz": 0.56, "highest_NQR_line_MHz": 0.322}, "F1": {"Vzz_1e21_V_per_m2": 0.72, "asymmetry": 0.09}, "F2": {"Vzz_1e21_V_per_m2": -0.43, "asymmetry": 0.1}}}, "ground_state": {"method": "r²SCAN+rVV10", "program": "dft", "energy_above_hull_meV_per_atom": 29, "magnetic_order": "none"}, "notes_on_the_results": {"notes": ["By Löwdin's projections, Cl's p orbital along the axis of Vzz holds 1.80 electrons, and the two across it 1.81 each on average. These counts move charge from anions to cations, so they compare only between sites with like neighbours, and to about 0.03 electron. In our tests an imbalance of under 0.2 electron followed the gradient poorly.", "Where the asymmetry is near 1, Vzz's sign and axis say little."]}, "run_times": {"this_property": ["r²SCAN+rVV10 single point with electric field gradients (12 atoms, 120 k-points): 11 s on 16 vCPUs (Intel Xeon).", "r²SCAN+rVV10 single point (12 atoms, 120 k-points): 15 s on 16 vCPUs (Intel Xeon).", "Together these used 6.9 vCPU-minutes."]}}